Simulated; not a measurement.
{"formula": "HfRu2RhB", "space_group": "P4/mmm", "property": "electric field gradients and quadrupole couplings", "method": {"name": "r²SCAN", "program": "dft", "known_error": "In our tests on 74 crystals, 83 quadrupole couplings of various elements lay typically 10% from the measured ones, and within 25% four times in five, though small ones can be far off."}, "notes": ["The gradients are for atoms at rest. Vzz is the tensor's principal value of largest size. A coupling is the size of eQVzz/h, for the isotope's tabulated quadrupole moment Q (Stone, IAEA, INDC(NDS)-0833, 2021).", "Spin–orbit coupling is left out, which can move the gradients at and beside Hf. In our tests it moved some heavy elements' by next to nothing, and Bi's in Bi₂Se₃ by over half."], "caution": "Some of these results are doubtful; see the notes after them.", "values": {"sites": {"Hf": {"Vzz_1e21_V_per_m2": -3.26, "asymmetry": 0.0, "isotope": "177Hf", "quadrupole_coupling_size_MHz": 266, "highest_NQR_line_MHz": 56.9}, "Ru": {"Vzz_1e21_V_per_m2": -6.26, "asymmetry": 0.99, "isotope": "101Ru", "quadrupole_coupling_size_MHz": 69.6, "highest_NQR_line_MHz": 18.4}, "Rh": {"Vzz_1e21_V_per_m2": -2.79, "asymmetry": 0.0}, "B": {"Vzz_1e21_V_per_m2": 0.13, "asymmetry": 0.0, "Vzz_axis": "along c (towards a neighbouring Rh)", "isotope": "11B", "quadrupole_coupling_size_MHz": 0.128, "highest_NQR_line_MHz": 0.064}}}, "structure": {"cell": {"a": 4.109, "c": 4.047}, "sites": [["Hf", "1a", 0, 0, 0], ["Ru", "2e", 0, 0.5, 0.5], ["Rh", "1c", 0.5, 0.5, 0], ["B", "1d", 0.5, 0.5, 0.5]], "relaxed_in": "r²SCAN", "starting_structure": "a calculated one from the Alexandria database"}, "ground_state": {"method": "r²SCAN", "program": "dft", "energy_above_hull_meV_per_atom": 25, "magnetic_order": "none"}, "notes_on_the_results": {"notes": ["By Löwdin's projections, B's p orbital along the axis of Vzz holds 0.88 electrons, and the two across it 0.89 each on average. These counts move charge from anions to cations, so they compare only between sites with like neighbours, and to about 0.03 electron. In our tests an imbalance of under 0.2 electron followed the gradient poorly.", "At Hf, Ru and Rh, a coarser mesh of k-points may change the gradient by up to a quarter, or by 0.04 × 10²¹ V/m² where it is small.", "Where the asymmetry is near 1, Vzz's sign and axis say little."]}, "run_times": {"this_property": ["r²SCAN single point with electric field gradients, 2 runs (5 atoms): 18 s (2,662 k-points) and 30 s (5,488 k-points) on 4 vCPUs (AMD EPYC).", "r²SCAN single point (5 atoms, 1,296 k-points): 13 s on 4 vCPUs (AMD EPYC).", "Together these used 4.1 vCPU-minutes."]}}